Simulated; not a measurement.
{"formula": "Mg3Ir4Ge4", "space_group": "Immm", "property": "Mössbauer parameters", "of": {"nucleus": "193Ir"}, "method": {"name": "r²SCAN", "program": "dft", "known_error": "These runs use's own PAW data, which differ from the ground state's."}, "notes": ["Spin–orbit coupling is left out, which can move the gradients at and beside Ir. In our tests it moved some heavy elements' by next to nothing, and Bi's in Bi₂Se₃ by over half."], "structure": {"cell": {"a": 3.01, "b": 8.061, "c": 14.484}, "sites": [["Mg", "2a", 0, 0, 0], ["Mg", "4j", 0.5, 0, 0.4009], ["Ir", "4h", 0, 0.2244, 0.5], ["Ir", "4i", 0, 0, 0.2379], ["Ge", "8l", 0, 0.2871, 0.3351]], "relaxed_in": "r²SCAN", "starting_structure": "a calculated one from the Alexandria database"}, "values": {"sites": {"Ir1": {"isomer_shift_mm_per_s": 0.46, "quadrupole_splitting_mm_per_s": 2.69, "Vzz_1e21_V_per_m2": 17.2, "asymmetry": 0.25, "Vzz_axis": "along b"}, "Ir2": {"isomer_shift_mm_per_s": -0.11, "quadrupole_splitting_mm_per_s": -2.81, "Vzz_1e21_V_per_m2": -16.8, "asymmetry": 0.74, "Vzz_axis": "along b"}}, "mean_isomer_shift_mm_per_s": 0.17}, "ground_state": {"method": "r²SCAN", "program": "dft", "energy_above_hull_meV_per_atom": 100, "magnetic_order": "none"}, "notes_on_the_results": {"notes": ["The parameters are for atoms at rest. Velocities are for the γ ray of 73 keV. The splitting has the sign of eQVzz, for the ground level's tabulated quadrupole moment Q of +751 mb (Stone, IAEA, INDC(NDS)-0833, 2021). A site's number counts its element's sites in the structure's order.", "By Löwdin's projections in the DFT code, Ir1's d orbitals hold 8.47 electrons, and dxy + dx²−y² − (dxz + dyz)/2 − dz² is −0.25, with z along the axis of Vzz; Ir2's d orbitals hold 8.18 electrons, and dxy + dx²−y² − (dxz + dyz)/2 − dz² is +0.21, with z along the axis of Vzz. These counts move charge from anions to cations, so they compare only between sites with like neighbours, and to about 0.03 electron. A positive imbalance makes Vzz more positive, but uneven p orbitals, which aren't counted, often outweigh it.", "The isomer shift is against Ir metal, from the density at the nucleus by a straight line that is fitted to the measured shifts of 7 sites. So few sites make the known error itself unsure, and five of them are complex ions, which we calculated in salts of our own choice."]}, "run_times": {"this_property": ["r²SCAN single point with electric field gradients (11 atoms, 1,080 k-points): 59 s on 4 vCPUs (Intel Xeon).", "r²SCAN single point with electric field gradients on a coarser k-mesh as a check (11 atoms, 480 k-points): 65 s on 4 vCPUs (Intel Xeon).", "r²SCAN single point (11 atoms, 480 k-points): 56 s on 4 vCPUs (Intel Xeon).", "Together these used 12 vCPU-minutes."]}}